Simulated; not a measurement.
{"material": "amorphous Sn₅₆Zn₂₅In₁₉ oxide", "family": "amorphous oxide semiconductors", "design": {"base": "Sn", "second": "Zn", "second_percent": 25, "third": "In", "third_percent": 19, "fourth": null, "fourth_percent": 0}, "nominal_atomic_percent": {"In": 7.16, "O": 62.34, "Sn": 21.09, "Zn": 9.42}, "method": "One cell of this glass, which learned potentials quenched from the melt and DFT then relaxed. One cell's values scatter about the glass's. Springs kept the hot anions from pairing. So fast a quench leaves more disorder than a real glass has, and the composition may really crystallise or unmix. VASP then calculated the cells in r²SCAN+rVV10 at one k-point, without spin. A cell counts as relaxed if no force is over 0.15 eV/Å. A learned potential proposes how the ions follow a strain or a field, and directions in which it slides are pinned. That can leave one cell's modulus a fifth too high. The moduli are Voigt's averages, an upper bound. Neighbours are counted within 1.32 times the cation's usual distance to its three nearest anions, and their means are over the cations. The mean bond length averages each kind of bond's median. The formation energy is from the elements' crystals and molecules, whose runs had their own cutoff and k-meshes, with no correction. The electrons' responses are plain r²SCAN's. The spectrum is of independent electrons on a finer mesh, with the empty bands raised by HSE06's shift. Tauc's line is fitted where α is 30,000 to 200,000 per cm, and no gap is given where it ends well below the cells' lowest transitions. The index is at 633 nm, from ε∞ in a finite field, with that spectrum's dispersion.", "check_against_measurements": {"summary": "Against measurements on dense films and bulk glasses of oxides and oxynitrides, this method's mean error, and its root-mean-square error in a change, were: density 1% low and 5% (45 cases); Young's modulus 18% low and 21% (29 cases); index 1% high and 3% (34 cases); dielectric constant κ 3% low and 37% (76 cases); Tauc gap 13% low and 23% (31 cases, and 1 with no value). Over amorphous materials of all sorts, they were 1% high and 2% for 50 bond lengths, and 1% high and 13% for 53 coordination numbers. No formation energy or thermal conductivity was compared.", "properties": {"density": {"bar": "met", "least_change_taken_as_resolved": "12%"}, "Young's modulus": {"bar": "missed, with an error in a change of 21% (23% among films), against a bar of 11% and 64% for predicting no change", "least_change_taken_as_resolved": "26%"}, "refractive index": {"bar": "missed, with an error in a change of 4.1% among films, against a bar of 3.5% and 19% for predicting no change", "least_change_taken_as_resolved": "7%"}, "dielectric constant κ": {"bar": "missed, with an error in a change of 37% (45% among films), against a bar of 15% and 90% for predicting no change", "least_change_taken_as_resolved": "57%"}, "mean bond length": {"bar": "missed, with an error in a change of 2.7% among films, against a bar of 2% and 22% for predicting no change", "least_change_taken_as_resolved": "4%"}, "mean coordination number": {"bar": "missed, with an error in a change of 13% (15% among films), against a bar of 10% and 69% for predicting no change", "least_change_taken_as_resolved": "17%"}}}, "atoms_in_the_cell": {"In": 6, "O": 60, "Sn": 21, "Zn": 9}, "density_g_per_cm3": 6.623, "youngs_modulus_gpa": 124.971, "mean_coordination": 5.528, "mean_bond_length_angstrom": 2.074, "formation_energy_ev_per_atom": -1.731, "bulk_modulus_gpa": 130.579, "shear_modulus_gpa": 46.614, "failures": [], "structure_from_the_learned_potential": {"cubic_cell_side_angstrom": 10.616, "positions_angstrom": {"In": [[6.686, 5.609, 5.093], [9.329, 10.164, 8.999], [1.517, 6.787, 2.507], [6.043, 10.569, 2.826], [3.334, 9.392, 0.8], [6.752, 4.907, 9.918]], "O": [[8.146, 6.119, 0.442], [5.543, 1.844, 9.115], [5.873, 5.093, 3.191], [0.09, 10.0, 5.092], [0.515, 5.338, 3.641], [3.335, 8.169, 2.498], [2.418, 0.938, 9.501], [4.483, 10.042, 4.445], [8.327, 4.408, 4.436], [9.953, 0.87, 10.487], [4.025, 6.846, 7.309], [6.199, 8.366, 1.974], [7.213, 1.948, 3.093], [1.309, 1.888, 1.187], [7.977, 3.988, 8.368], [8.188, 6.367, 6.432], [7.405, 9.015, 9.664], [10.45, 4.563, 6.198], [8.838, 1.425, 5.818], [7.512, 9.945, 4.304], [0.679, 8.633, 3.072], [9.647, 8.021, 9.156], [2.895, 6.85, 10.129], [2.206, 0.785, 5.356], [9.686, 0.552, 2.89], [3.967, 10.168, 7.022], [3.182, 5.593, 2.152], [2.391, 3.676, 9.803], [0.423, 10.586, 7.73], [0.3, 7.24, 5.835], [1.679, 8.315, 8.115], [9.242, 9.032, 1.546], [6.133, 1.412, 6.137], [10.151, 3.766, 10.045], [7.629, 0.608, 8.299], [2.676, 8.132, 5.383], [0.757, 5.833, 8.386], [2.649, 5.063, 6.027], [1.294, 9.193, 0.231], [5.924, 4.208, 6.368], [5.305, 7.148, 4.578], [0.208, 2.505, 4.593], [4.47, 0.433, 1.385], [6.426, 6.654, 8.778], [9.472, 3.26, 2.105], [2.133, 0.052, 2.54], [4.281, 3.223, 1.166], [4.709, 4.542, 9.108], [6.351, 8.852, 6.834], [8.812, 9.217, 6.99], [7.078, 3.425, 0.739], [0.411, 6.286, 0.819], [2.355, 3.251, 3.318], [4.702, 1.955, 3.651], [5.26, 6.062, 0.6], [3.611, 2.645, 7.011], [4.61, 9.305, 9.764], [8.732, 7.303, 3.816], [0.341, 2.536, 7.837], [7.124, 0.361, 0.89]], "Sn": [[0.288, 1.253, 6.17], [4.6, 8.513, 5.922], [9.319, 9.206, 3.653], [9.951, 4.313, 8.084], [8.898, 2.502, 4.004], [7.788, 7.702, 7.873], [4.197, 1.183, 5.698], [7.451, 10.56, 6.268], [3.517, 4.986, 0.22], [7.765, 8.001, 0.771], [6.118, 0.092, 9.794], [2.05, 9.643, 4.246], [0.883, 7.342, 9.8], [3.185, 1.83, 2.232], [1.93, 6.729, 6.854], [5.909, 3.312, 2.369], [4.22, 4.602, 7.169], [0.309, 10.517, 1.448], [4.883, 6.789, 2.528], [9.666, 5.927, 4.95], [0.914, 2.266, 9.83]], "Zn": [[8.354, 1.914, 0.982], [6.773, 2.592, 7.67], [2.463, 10.143, 8.224], [4.648, 7.383, 9.214], [0.095, 8.879, 6.768], [0.684, 3.357, 2.511], [3.734, 2.317, 9.061], [9.583, 4.925, 0.946], [1.496, 4.019, 4.918]]}}, "structure_relaxed_by_dft": {"cubic_cell_side_angstrom": 10.585, "positions_angstrom": {"In": [[6.671, 5.595, 5.064], [9.314, 10.125, 8.979], [1.506, 6.77, 2.507], [6.038, 10.512, 2.808], [3.306, 9.393, 0.786], [6.725, 4.882, 9.891]], "O": [[8.113, 6.091, 0.451], [5.535, 1.85, 9.089], [5.875, 5.093, 3.159], [0.105, 9.974, 5.079], [0.501, 5.311, 3.61], [3.322, 8.174, 2.494], [2.422, 0.922, 9.517], [4.473, 10.012, 4.426], [8.298, 4.37, 4.425], [9.912, 0.879, 10.456], [4.015, 6.829, 7.3], [6.189, 8.351, 1.976], [7.165, 1.915, 3.102], [1.286, 1.9, 1.193], [7.955, 3.972, 8.34], [8.174, 6.329, 6.412], [7.361, 8.972, 9.622], [10.435, 4.53, 6.171], [8.821, 1.417, 5.806], [7.493, 9.894, 4.301], [0.676, 8.61, 3.064], [9.597, 7.974, 9.17], [2.876, 6.836, 10.105], [2.208, 0.79, 5.328], [9.635, 0.546, 2.895], [3.963, 10.152, 7.005], [3.179, 5.591, 2.161], [2.372, 3.672, 9.784], [0.432, 10.564, 7.723], [0.302, 7.21, 5.799], [1.663, 8.289, 8.092], [9.223, 8.998, 1.546], [6.12, 1.406, 6.113], [10.111, 3.751, 10.015], [7.624, 0.61, 8.274], [2.673, 8.102, 5.368], [0.75, 5.815, 8.354], [2.66, 5.058, 5.984], [1.267, 9.171, 0.227], [5.904, 4.188, 6.332], [5.29, 7.133, 4.568], [0.22, 2.48, 4.556], [4.462, 0.445, 1.392], [6.405, 6.604, 8.723], [9.426, 3.24, 2.092], [2.115, 0.063, 2.525], [4.267, 3.224, 1.158], [4.687, 4.524, 9.086], [6.339, 8.824, 6.826], [8.804, 9.176, 6.967], [7.044, 3.411, 0.741], [0.414, 6.25, 0.821], [2.36, 3.279, 3.3], [4.658, 1.984, 3.668], [5.237, 6.082, 0.586], [3.591, 2.644, 6.998], [4.586, 9.286, 9.728], [8.692, 7.264, 3.804], [0.36, 2.533, 7.809], [7.116, 0.345, 0.874]], "Sn": [[0.301, 1.25, 6.149], [4.591, 8.492, 5.917], [9.298, 9.163, 3.659], [9.922, 4.299, 8.055], [8.874, 2.465, 3.978], [7.773, 7.665, 7.846], [4.187, 1.196, 5.674], [7.439, 10.525, 6.256], [3.499, 4.983, 0.228], [7.748, 7.978, 0.759], [6.105, 0.093, 9.751], [2.072, 9.611, 4.222], [0.873, 7.315, 9.777], [3.163, 1.841, 2.226], [1.926, 6.707, 6.828], [5.887, 3.296, 2.378], [4.21, 4.595, 7.148], [0.291, 10.501, 1.449], [4.868, 6.79, 2.524], [9.637, 5.887, 4.929], [0.908, 2.26, 9.803]], "Zn": [[8.335, 1.917, 0.936], [6.755, 2.597, 7.622], [2.465, 10.109, 8.217], [4.651, 7.364, 9.213], [0.115, 8.855, 6.742], [0.674, 3.387, 2.509], [3.727, 2.321, 9.054], [9.545, 4.903, 0.962], [1.5, 3.996, 4.911]]}}, "run_times": ["melt and quench on the learned potential PET-MAD-S 1.6 (with VASP's single points, to correct its pressure), 6 runs (96 to 101 atoms): 3,390 to 4,391 s each on 16 vCPUs (AMD EPYC, Intel Xeon).", "r²SCAN+rVV10 relaxation in VASP, 6 runs (96 to 101 atoms): 893 to 9,350 s each on 16 vCPUs (AMD EPYC).", "r²SCAN response to a field in VASP, 4 runs (98 to 101 atoms): 2,173 to 4,865 s each on 16 vCPUs (AMD EPYC, Intel Xeon).", "r²SCAN+rVV10 force constants in VASP, 4 runs (98 to 101 atoms): 1,534 to 2,107 s each on 16 vCPUs (AMD EPYC, Intel Xeon).", "r²SCAN+rVV10 elastic constants in VASP, 6 runs (96 to 101 atoms): 2,666 to 4,284 s each on 16 vCPUs (AMD EPYC, Intel Xeon).", "HSE06 levels in VASP, 4 runs (98 to 101 atoms): 324 to 699 s each on 16 vCPUs (AMD EPYC).", "r²SCAN optical spectrum in VASP, 4 runs (98 to 101 atoms): 1,491 to 2,062 s each on 16 vCPUs (AMD EPYC, Intel Xeon)."]}